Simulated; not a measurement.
{"formula": "PbSO4", "space_group": "Pnma", "property": "the cohesive energy", "method": {"name": "diffusion Monte Carlo on cohesion, starting from the crystal as relaxed in r²SCAN", "program": "QMCPACK 4.4.0; Quantum ESPRESSO 7.5", "as_run": ["QMCPACK calculated the energy by diffusion Monte Carlo, with the nodes of LDA's orbitals, for the structure that r²SCAN relaxed, and moved no atom."], "by_quantity": ["cohesive energy: diffusion Monte Carlo"], "in_general": "Fixed-node diffusion Monte Carlo on LDA's orbitals with ccECP pseudopotentials, extrapolated from two supercells and two time steps, without vibrations or spin–orbit coupling. In our tests this set-up missed twelve simple crystals' measurements without zero-point energy (Goldzak et al., 2022) by 0.05 eV per atom on average and 0.12 at most. r²SCAN's average was 0.06. This set-up missed some compounds of Ti or later groups' metals by up to 0.8. Quantum ESPRESSO gives the crystal's orbitals and size corrections, and QMCPACK its energy. The free atoms are QMCPACK's on PySCF's orbitals, or PySCF's alone for H, Li, Be, Na and Mg. Our own scripts extrapolate the energies.", "caveats": ["In our tests, compounds of Ga, Ge, In, Sn, Pb and Bi, whose pseudopotentials have the outer d shell in the core, were bound from 0.5 eV too strongly to 1.2 too weakly for each such atom, so the cohesive energy of PbSO₄ may be off by up to 0.20 eV per atom, beyond its error.", "Spin–orbit coupling, which is left out, lowers the free atoms by about 0.24 eV per atom, by measured or calculated levels, so the cohesive energy of PbSO₄ is too high by up to about that much, here and in a functional alike.", "The error is that of the walks' statistics and of the extrapolation from two supercells to an endless crystal, with an allowance for the fixed nodes and the pseudopotentials. That allowance, 0.06 eV per atom, mostly cancels between two forms of one formula. But a run scatters by about 0.02, or about its statistical error where that is larger, and such scatter doesn't cancel."]}, "notes": ["QMCPACK calculated the energy by diffusion Monte Carlo, with the nodes of LDA's orbitals, for the structure that r²SCAN relaxed, and moved no atom.", "The error is that of the walks' statistics and of the extrapolation from two supercells to an endless crystal, with an allowance for the fixed nodes and the pseudopotentials. That allowance, 0.06 eV per atom, mostly cancels between two forms of one formula. But a run scatters by about 0.02, or about its statistical error where that is larger, and such scatter doesn't cancel. The statistical error is a chosen aim, which longer walks would lower."], "caution": "Some of these results are doubtful; see the notes after them.", "values": {"cohesive_energy_by_diffusion_Monte_Carlo_in_eV_per_atom": 4.41, "correction_by_diffusion_Monte_Carlo_to_the_cohesive_energy_in_eV_per_atom": null}, "structure": {"cell": {"a": 8.455, "b": 5.417, "c": 6.983}, "sites": [["Pb", "4c", 0.1914, 0.25, 0.1696], ["S", "4c", 0.065, 0.25, 0.6822], ["O", "4c", 0.1958, 0.25, 0.5408], ["O", "4c", 0.4087, 0.25, 0.9082], ["O", "8d", 0.0815, 0.0264, 0.8059]], "relaxed_in": "r²SCAN", "starting_structure": "a measured one from the Crystallography Open Database"}, "notes_on_the_results": {"notes": ["Cohesive energy by diffusion Monte Carlo: 4.41 ± 0.08 eV per atom, from free atoms with the same pseudopotentials, without zero-point motion.", "r²SCAN itself gives 4.44 eV per atom. The difference, −0.03, doesn't count as a correction, since this set-up may have a larger error for such a compound.", "The walks were in supercells of 24 and 72 atoms at a time step of 0.025 Ha⁻¹, and in the smaller at 0.05 too. Their cohesive energies were first corrected in LDA, by +0.054 and −0.001 eV per atom for their k-points, and by −0.278 and −0.093 for their size, after Kwee, Zhang and Krakauer (2008). The extrapolation to an endless crystal then changes the larger's by +0.032, and that to no time step by −0.068. The walks' statistics alone give an error of 0.021. In our tests, compounds of Ga, Ge, In, Sn, Pb and Bi, whose pseudopotentials have the outer d shell in the core, were bound from 0.5 eV too strongly to 1.2 too weakly for each such atom, so the cohesive energy of PbSO₄ may be off by up to 0.20 eV per atom, beyond its error. Spin–orbit coupling, which is left out, lowers the free atoms by about 0.24 eV per atom, by measured or calculated levels, so the cohesive energy of PbSO₄ is too high by up to about that much, here and in a functional alike."], "on_the_method": {"uncertainty_of_the_calculation": {"cohesive energy": "0.08 eV per atom"}}}, "run_times": {"this_calculation": ["Quantum ESPRESSO, LDA ground states without and with the KZK finite-size correction (24 atoms, 4×4×4 k-mesh, 420 Ry cutoff): 27 min on 32 vCPUs (AMD EPYC)."]}}